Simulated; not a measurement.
{"formula": "MgMn2Ge4O12", "space_group": "C2", "property": "electric field gradients and quadrupole couplings", "method": {"name": "r²SCAN+U (U = 1.7 eV on Mn)", "program": "dft", "known_error": "In our tests on 74 crystals, none a known magnet or with a U, 83 quadrupole couplings lay typically 10% from the measured ones, but small ones can be far off, and in four salts with nearly degenerate d orbitals Fe's Mössbauer splittings were mostly 1.6 to 3 times too large."}, "notes": ["The gradients are for atoms at rest. Vzz is the tensor's principal value of largest size. A coupling is the size of eQVzz/h, for the isotope's tabulated quadrupole moment Q (Stone, IAEA, INDC(NDS)-0833, 2021). A site's number counts its element's sites in the structure's order.", "The gradients are those of the magnetic state, whose order, uneven filling of the orbitals or slight distortion can give a site a gradient or an asymmetry that the structure's symmetry forbids. Where it makes a site's atoms differ, the largest is given. An NQR line leaves out the hyperfine field of that order, which would split it.", "The remaining notes are on the crystal's structure and ground state.", "In our tests on oxides, the gap in r²SCAN with a U missed measured ones by 0.5 eV on average, and was about as often too wide as too narrow.", "r²SCAN+U can choose the wrong magnetic order, or give one to a crystal that really has none."], "caution": "Some of these results are doubtful; see the notes after them.", "structure": {"cell": {"a": 9.841, "b": 8.628, "c": 5.644, "beta": 108.42}, "sites": [["Mg", "2a", 0, -0.0014, 0], ["Mn", "2a", 0, 0.3647, 0], ["Mn", "2b", 0, 0.1934, 0.5], ["Ge", "4c", 0.1993, 0.6846, 0.9763], ["Ge", "4c", 0.2041, 0.8681, 0.4884], ["O", "4c", 0.1106, 0.3543, 0.4105], ["O", "4c", 0.112, 0.185, 0.9217], ["O", "4c", 0.121, 0.0473, 0.4079], ["O", "4c", 0.1259, 0.7736, 0.6866], ["O", "4c", 0.1332, 0.8041, 0.1703], ["O", "4c", 0.1492, 0.4954, 0.9884]], "relaxed_in": "r²SCAN+U (U = 1.7 eV on Mn)", "starting_structure": "a calculated one from the Materials Project"}, "values": {"sites": {"Mg": {"Vzz_1e21_V_per_m2": 1.57, "asymmetry": 0.93, "isotope": "25Mg", "quadrupole_coupling_size_MHz": 7.56, "highest_NQR_line_MHz": 2.02}, "Mn1": {"Vzz_1e21_V_per_m2": -5.05, "asymmetry": 0.41, "Vzz_axis": "at 82° to its shortest bond (to O)", "isotope": "55Mn", "quadrupole_coupling_size_MHz": 40.3, "highest_NQR_line_MHz": 11.7}, "Mn2": {"Vzz_1e21_V_per_m2": -1.67, "asymmetry": 0.06, "Vzz_axis": "at 53° to its shortest bond (to O)", "isotope": "55Mn", "quadrupole_coupling_size_MHz": 13.3, "highest_NQR_line_MHz": 3.98}, "Ge1": {"Vzz_1e21_V_per_m2": -5.49, "asymmetry": 0.42, "isotope": "73Ge", "quadrupole_coupling_size_MHz": 26.0, "highest_NQR_line_MHz": 4.27}, "Ge2": {"Vzz_1e21_V_per_m2": 9.12, "asymmetry": 0.86, "isotope": "73Ge", "quadrupole_coupling_size_MHz": 43.2, "highest_NQR_line_MHz": 6.75}, "O1": {"Vzz_1e21_V_per_m2": 10.4, "asymmetry": 0.75, "isotope": "17O", "quadrupole_coupling_size_MHz": 6.43, "highest_NQR_line_MHz": 1.77}, "O2": {"Vzz_1e21_V_per_m2": 7.84, "asymmetry": 0.49, "isotope": "17O", "quadrupole_coupling_size_MHz": 4.86, "highest_NQR_line_MHz": 1.4}, "O3": {"Vzz_1e21_V_per_m2": 10.1, "asymmetry": 0.38, "isotope": "17O", "quadrupole_coupling_size_MHz": 6.28, "highest_NQR_line_MHz": 1.83}, "O4": {"Vzz_1e21_V_per_m2": 12.5, "asymmetry": 0.4, "isotope": "17O", "quadrupole_coupling_size_MHz": 7.72, "highest_NQR_line_MHz": 2.25}, "O5": {"Vzz_1e21_V_per_m2": 10.5, "asymmetry": 0.78, "isotope": "17O", "quadrupole_coupling_size_MHz": 6.52, "highest_NQR_line_MHz": 1.79}, "O6": {"Vzz_1e21_V_per_m2": 11.1, "asymmetry": 0.39, "isotope": "17O", "quadrupole_coupling_size_MHz": 6.86, "highest_NQR_line_MHz": 2.0}}}, "ground_state": {"method": "r²SCAN+U", "program": "dft", "energy_above_hull_meV_per_atom": 65, "magnetic_order": "ferromagnetic", "kind_of_order_is_decided_in_this_method": false}, "notes_on_the_results": {"notes": ["By Löwdin's projections, Mn1's d orbitals hold 4.97 electrons, and dxy + dx²−y² − (dxz + dyz)/2 − dz² is −0.44, with z along the axis of Vzz; Mn2's d orbitals hold 4.98 electrons, and dxy + dx²−y² − (dxz + dyz)/2 − dz² is −0.05, with z along the axis of Vzz. These counts move charge from anions to cations, so they compare only between sites with like neighbours, and to about 0.03 electron. A positive imbalance makes Vzz more positive, but uneven p orbitals, which aren't counted, often outweigh it.", "Where the asymmetry is near 1, Vzz's sign and axis say little.", "The remaining notes are on the crystal's structure and ground state.", "The magnetic order is undecided, since the lowest states are too close to rank with confidence.", "The gap depends on the order: in r²SCAN+U and on the same k-points, another state, with opposed spins and no net moment, has a gap that is 0.07 eV wider.", "The electrons with a U may settle in several states, and this is the lowest that a search found in this cell."]}, "run_times": {"this_property": ["r²SCAN+U single point with electric field gradients (19 atoms, 240 k-points, spin-polarised): 80 s on 16 vCPUs (AMD EPYC).", "r²SCAN+U single point (19 atoms, 240 k-points, spin-polarised): 74 s on 16 vCPUs (AMD EPYC).", "Together these used 41 vCPU-minutes."]}}